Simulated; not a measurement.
{"material": "Ruddlesden–Popper Sr₄Ti₃O₁₀ with 2 La for Sr and 2 Na for Sr in 2 formula units, in the lowest arrangement found, stress-free", "wanted": "its permittivity, soft modes and gap, as a capacitor's dielectric", "series": ["Ruddlesden–Popper Sr₄Ti₃O₁₀ with 2 La for Sr in 2 formula units, made neutral, in the lowest arrangement found, stress-free: what makes it neutral changes", "Ruddlesden–Popper Sr₄Ti₃O₁₀ with n times 1 La for Sr and 1 Na for Sr, in the lowest arrangement found, stress-free: the share changes"], "method": "Plane-wave PAW DFT in VASP 6.6.1 (a patched build, r10 and r13), at 0 K and without spin, in a neutral periodic cell, Sr₄La₂Na₂Ti₆O₂₀. It has a cutoff of 600 eV, mostly the GW potentials, a correction for Pulay stress, and 16 k-points, moved a quarter of a step off Γ. The learned potential PET-MAD relaxed all 114 distinct arrangements of the added and missing atoms. It then searched for distortions from 222 shaken starts, and PBEsol relaxed its lowest 6 minima and went on from the lowest. The arrangements had two searches, of which the second and longer favoured symmetric ones, and replaced the first only if PBEsol put it 3 meV per formula unit lower. As the cell repeats, its added Na and La atoms form endless sheets of sites under 4 Å apart. Each functional relaxed the atoms and the lattice itself, and went on downhill wherever a vibration at Γ was unstable, alone or with a strain, whose stiffness was taken from the learned potential. So only distortions with this cell's period were tried. Force constants are by central differences: along all 99 directions in PBEsol, and along the soft and polar ones (26 in r²SCAN+rVV10 and 25 in the LDA) in the others, with PBEsol's between the rest. Optical permittivities and Born charges are by perturbation theory, which VASP doesn't have for meta-GGAs. So each permittivity that is labelled r²SCAN+rVV10 has that functional's structure and forces, but PBEsol's optical part and Born charges on that structure. For fields of 1 MV/cm, the atoms are relaxed at fixed strain under the field's forces on their zero-field Born charges, with the symmetry that the field leaves. Gaps are on a finer mesh through Γ. A hybrid's is for the r²SCAN+rVV10 structure, as PBEsol's gap there plus the hybrid's change from it on a coarse mesh. The dielectric-dependent hybrid is PBE0 with its share of exact exchange set to 1 over PBEsol's mean optical permittivity there. In r²SCAN+rVV10 the force on an atom of Na has a numerical ripple as it crosses the real-space grid. That was measured by sliding the whole crystal rigidly, at one k-point, and taken off the force constants, though some of it remains in the structure and in the values in a field. ", "definitions": "Permittivities are relative and at fixed strain, for one domain with classical ions at 0 K, and have no part from moving walls, hopping defects or carriers. a, b and c are the conventional axes of the ideal Ruddlesden–Popper structure, as this cell deforms them. Where it shears them, values along a, b and c are along the three perpendicular directions that lie nearest to them. A mean is a third of the trace. A numerical range is for every force constant being 0.1 eV/Å² stiffer or softer, and a permittivity is given as over a value where a direction that carries a dipole is too flat to resolve. The permittivity between two fields is the change in electric displacement over the change in field, each applied to the relaxed cell. An axis's soft mode is the lowest transverse vibration that gives at least a tenth of the ions' permittivity along it, or else the one that gives most. Where several give about a tenth, a slight change in the forces can change which that is. A negative frequency is an imaginary one. A polar distortion is one that allows a polarisation which the ions on their ideal sites wouldn't, and may be only a dopant's off-centring. Shifts are from the nearest ideal sites, less the anions' mean shift. Their polarisation has no part from the electrons, and includes that of the atoms that move around a dopant or vacancy, which isn't ferroelectricity. Space groups hold within 0.012 Å, and coordinations are Hoppe's effective ones. A cell's framework is the bonds of the cations on Ti's sites, up to 1.3 times each one's mean length. The cell counts as its phase while it keeps most of the ideal framework's bonds, gains few others, and keeps roughly its shape, so it may be tilted, distorted, or rebuilt around a dopant.", "known_errors": ["Against measurements, where the first method is judged by marks that were set beforehand. In these checks alone, a cell with any polar distortion counts as having a 1/ε of 0, since none of the measured crystals is ferroelectric.", "1/ε of titanates and KTaO₃ at room temperature, in r²SCAN+rVV10, PBEsol and the LDA: 5 values are off by a mean 46%, 61% and 32%, or with signs −43%, −61% and −12% (mark 20%). That misses. Scored again afterwards, with each polar cell's own permittivity: 5 values are off by a mean 36%, 42% and 32%, or with signs −33%, −41% and −12%.", "1/ε of rutile, titanates and BaZrO₃ under 50 K, in r²SCAN+rVV10, PBEsol and the LDA: 6 values are off by a mean 32%, 49% and 31%, or with signs −27%, −49% and −2.7% (mark 20%). That misses.", "1/ε between undoped oxides or their axes, in r²SCAN+rVV10, PBEsol and the LDA: 20 changes are off by 23%, 24% and 26% of their mean size (mark 50%); the sign is right in 20, 20 and 20 of 20 (mark 80%). That passes. Scored again afterwards, with each polar cell's own permittivity: 20 changes are off by 24%, 26% and 26% of their mean size; the sign is right in 20, 19 and 20 of 20.", "1/ε with doping or alloying, in rutile, perovskites and MgO, where Al in rutile has only a sign, in r²SCAN+rVV10, PBEsol and the LDA: 7 changes are off by 132%, 122% and 136% of their mean size (mark 50%); the sign is right in 8, 5 and 7 of 10 (mark 80%). That misses. Scored again afterwards, with each polar cell's own permittivity: 7 changes are off by 62%, 72% and 63% of their mean size; the sign is right in 8, 6 and 7 of 10.", "Whether a crystal, alloy or strained film is ferroelectric when cold, in r²SCAN+rVV10, PBEsol and the LDA: it's right in 17, 15 and 17 of 19 (mark 80%). That passes.", "SrTiO₃'s permittivity between ±1 MV/cm at room temperature, from a fit that is probably extrapolated, and which of two directions in rutile a field lowers more, in r²SCAN+rVV10, PBEsol and the LDA: 1 value is off by 39%, 54% and 17%, or with signs 39%, 54% and 17% (mark 30%); the sign is right in 1, 1 and 1 of 1 (mark 100%). That misses.", "Undoped oxides' soft modes at room temperature, in r²SCAN+rVV10, PBEsol and the LDA: 11 values are off by a mean 17%, 27% and 15%, or with signs −14%, −27% and −9% (mark 15%). That misses.", "Undoped oxides' lattice constants at room temperature, in r²SCAN+rVV10, PBEsol and the LDA: 12 values are off by a mean 0.2%, 0.3% and 1.2%, or with signs −0.2%, −0.3% and −1.2% (mark 0.5%). That passes.", "Undoped oxides' optical permittivity, which for the first method is PBEsol's on its structure, in r²SCAN+rVV10, PBEsol and the LDA: 7 values are off by a mean 15%, 16% and 15%, or with signs 15%, 16% and 15% (mark 10%). That misses.", "Undoped oxides' gaps, mostly optical ones, in HSE06, the dielectric-dependent hybrid, r²SCAN+rVV10, PBEsol and the LDA: 18 values are off by a mean 8%, 6%, 29%, 42% and 40%, or with signs −2.6%, 3.0%, −29%, −42% and −40% (mark 10%); 11 changes are off by 38%, 20%, 38%, 48% and 43% of their mean size (mark 50%); the sign is right in 10, 11, 10, 9 and 10 of 11 (mark 80%). That passes.", "A ferroelectric cell's permittivity is that of one frozen domain. So a dopant or strain that makes it more polar can lower it here, and yet raise it at room temperature, by bringing the Curie point nearer. No such permittivity has a check against measurements.", "A finer k-mesh moved a soft mode's force constant by up to 0.1 eV/Å² in rutile, anatase and SrTiO₃, which is about 3% of a permittivity of 100, and 30% of one of 1,000. Equivalent axes can differ by as much. Four cases were repeated whole on finer meshes, which moved their gaps by under 1%.", "In the first 63 repeats in Quantum ESPRESSO, with other potentials, PBEsol's 1/ε differed by a median 3%. Soft crystals differed more: KTaO₃'s permittivity was about 330 here and 2,500 there, and BaO's 109 and 75.", "A doped cell is one arrangement, and not an average over them. So the arrangement, and the cell's shape, can decide the sign of a change, and of a trend with the share.", "The learned potential slightly favours polar forms. Of the first 135 cells that were searched again from another seed, two ended lower, by 1 and 4 meV per formula unit. "], "doubts": ["Some of these results are doubtful; see the notes after them."], "static_permittivity_along_a_b_c": {"r²SCAN+rVV10": [103, 103, 21.0], "PBEsol": [129, 129, 21.7], "LDA": [89.9, 89.9, 20.6]}, "mean_static_permittivity": {"r²SCAN+rVV10": 75.5, "PBEsol": 93.1, "LDA": 66.8}, "principal_static_permittivities": {"r²SCAN+rVV10": [21.0, 95.5, 110], "PBEsol": [21.7, 110, 148], "LDA": [20.6, 79.4, 100]}, "optical_permittivity_along_a_b_c": {"PBEsol on the r²SCAN+rVV10 structure": [5.58, 5.58, 5.01], "PBEsol": [5.56, 5.56, 5.01], "LDA": [5.59, 5.59, 5.06]}, "along b (the most polarisable axis in PBEsol)": {"static_permittivity's_numerical_range": {"r²SCAN+rVV10": [94.7, 109], "PBEsol": [118, 142], "LDA": [84.1, 96.0]}, "permittivity_between_fields_of_±1_MV_per_cm": {"r²SCAN+rVV10": 88.9, "PBEsol": 106, "LDA": 83.3}, "polarisation_gained_in_each_field_uC_per_cm2": {"r²SCAN+rVV10": [7.68, 7.89], "PBEsol": [8.7, 9.95], "LDA": [7.14, 7.44]}, "energy_stored_in_each_field_J_per_cm3": {"r²SCAN+rVV10": [3.64, 3.65], "PBEsol": [3.96, 4.54], "LDA": [3.41, 3.49]}}, "soft_mode_along_a_b_c_per_cm": {"r²SCAN+rVV10": [95, 95, 410], "PBEsol": [80, 80, 182], "LDA": [142, 142, 192]}, "its_share_of_the_ions'_permittivity": {"r²SCAN+rVV10": [0.15, 0.15, 0.24], "PBEsol": [0.17, 0.17, 0.11], "LDA": [0.18, 0.18, 0.14]}, "the_cell's_lowest_and_highest_optical_vibration_per_cm": {"PBEsol": [21, 829]}, "gap_eV": {"r²SCAN+rVV10": 2.56, "PBEsol": 2.14, "LDA": 2.14, "HSE06": 3.69, "dielectric-dependent hybrid": 3.83}, "dielectric-dependent_hybrid's_share_of_exact_exchange": 0.186, "space_group": {"r²SCAN+rVV10": "Pc, with a polar distortion", "PBEsol": "Pc, with a polar distortion", "LDA": "Pc, with a polar distortion"}, "a_b_c_A": {"r²SCAN+rVV10": [3.856, 3.856, 28.21], "PBEsol": [3.852, 3.852, 28.146], "LDA": [3.816, 3.816, 27.87]}, "angles_deg": {"r²SCAN+rVV10": [89.9, 89.9, 90.1], "PBEsol": [89.9, 89.9, 90.1], "LDA": [89.9, 89.9, 90.2]}, "volume_per_formula_unit_A3": {"r²SCAN+rVV10": 209.77, "PBEsol": 208.79, "LDA": 202.9}, "mean_polar_shift_of_Ti_along_a_b_c_A": {"r²SCAN+rVV10": [0.0, 0.0, 0.034], "PBEsol": [0.004, 0.004, 0.036], "LDA": [0.002, 0.002, 0.036]}, "polarisation_of_the_ions'_shifts_by_formal_charges_uC_per_cm2": {"r²SCAN+rVV10": 3.9, "PBEsol": 4.6, "LDA": 4.7}, "mean_angle_at_the_anions_that_join_octahedra_deg": {"r²SCAN+rVV10": 165.8, "PBEsol": 165.1, "LDA": 165.1}, "what_explains_them_in_r²SCAN+rVV10": {"by_element": {"Sr": {"mean_bond_A": 2.678, "shortest_bond_A": 2.389, "coordination": 9.6, "largest_shift_A": 0.11, "mean_PBEsol_born_charge_along_a_b_c_e": [2.45, 2.45, 2.82]}, "Na": {"mean_bond_A": 2.638, "shortest_bond_A": 2.407, "coordination": 7.8, "largest_shift_A": 0.12, "mean_PBEsol_born_charge_along_a_b_c_e": [1.09, 1.09, 1.51]}, "La": {"mean_bond_A": 2.632, "shortest_bond_A": 2.466, "coordination": 10.2, "largest_shift_A": 0.13, "mean_PBEsol_born_charge_along_a_b_c_e": [4.28, 4.28, 3.4]}, "Ti": {"mean_bond_A": 1.935, "shortest_bond_A": 1.768, "coordination": 5.6, "largest_shift_A": 0.25, "mean_PBEsol_born_charge_along_a_b_c_e": [6.55, 6.55, 5.22]}, "O": {"largest_shift_A": 0.37, "mean_PBEsol_born_charge_along_a_b_c_e": [-2.99, -2.99, -2.62]}}, "framework's_bonds": {"ideal": 36, "lost": 0, "new": 0}, "valence_edge": {"over_the_mean_potential_at_the_oxygen_cores_eV": 121.98, "elements'_shares": {"O": 0.98}}, "conduction_edge": {"over_the_mean_potential_at_the_oxygen_cores_eV": 124.54, "elements'_shares": {"Ti": 0.95}}}, "changes": {"from": "Ruddlesden–Popper Sr₄Ti₃O₁₀, stress-free", "1000 over the mean static permittivity": {"r²SCAN+rVV10": 7.9, "PBEsol": 8.7, "LDA": 8.3, "methods_agree_on_the_sign": "yes"}, "the permittivity between fields of ±1 MV/cm along the most polarisable axis": {"r²SCAN+rVV10": -58.1, "PBEsol": -66.0, "LDA": -51.7, "methods_agree_on_the_sign": "yes"}, "the gap, in eV": {"r²SCAN+rVV10": 0.29, "PBEsol": 0.27, "LDA": 0.26, "HSE06": 0.29, "dielectric-dependent hybrid": 0.38, "methods_agree_on_the_sign": "yes"}}, "r²SCAN+rVV10_structure": {"cell_A": [[3.853, 3.853, 0.005], [3.86, -3.86, 0.0], [-1.936, -1.936, -14.107]], "fractional_positions": {"Sr": "0.2051 0.5003 0.4123; 0.0685 0.4990 0.1440; 0.7051 0.9997 0.4123; 0.5685 0.0010 0.1440", "Na": "0.2978 0.0109 0.5895; 0.7978 0.4891 0.5895", "La": "0.4292 0.9958 0.8536; 0.9292 0.5042 0.8536", "Ti": "0.3548 0.4994 0.7061; 0.1417 0.9995 0.2866; 0.8548 0.0006 0.7061; 0.0005 0.9985 0.0020; 0.6417 0.5005 0.2866; 0.5005 0.5015 0.0020", "O": "0.1043 0.2659 0.7359; 0.1331 0.7701 0.7215; 0.2876 0.4704 0.5812; 0.4304 0.5284 0.8634; 0.3841 0.2559 0.2816; 0.6043 0.2341 0.7359; 0.2096 0.9885 0.4191; 0.7876 0.0296 0.5812; 0.0692 0.0153 0.1366; 0.9304 0.9716 0.8634; 0.2886 0.2057 0.9900; 0.3920 0.7554 0.2748; 0.6331 0.7299 0.7215; 0.2035 0.7034 0.0020; 0.8920 0.7446 0.2748; 0.8841 0.2441 0.2816; 0.7096 0.5115 0.4191; 0.5692 0.4847 0.1366; 0.7035 0.7966 0.0020; 0.7886 0.2943 0.9900"}}, "notes_on_the_results": {"doubts": ["In r²SCAN+rVV10, PBEsol and the LDA the cell is polar, so its permittivity may be a frozen ferroelectric's, and far from that at room temperature.", "In r²SCAN+rVV10, PBEsol and the LDA a vibration is so flat that the space group, and the directions of any tilts or polarisation, aren't settled."]}, "run_times": ["a search with the learned potential PET-MAD (34 atoms): 320 s on 16 vCPUs (AMD EPYC).", "a search with the learned potential PET-MAD (34 atoms): 333 s on 32 vCPUs (AMD EPYC).", "PBEsol relaxation in VASP, 8 runs (34 atoms): 380 to 1,224 s each on 32 vCPUs (AMD EPYC, Intel Xeon).", "PBEsol forces on displaced atoms in VASP, 9 runs (34 atoms): 1,119 to 2,760 s each on 32 vCPUs (AMD EPYC, Intel Xeon).", "r²SCAN+rVV10 relaxation in VASP, 2 runs (34 atoms): 844 to 2,995 s each on 32 vCPUs (AMD EPYC).", "PBEsol permittivity and Born charges by perturbation theory in VASP, 2 runs (34 atoms): 2,937 to 3,716 s each on 32 vCPUs (AMD EPYC, Intel Xeon).", "r²SCAN+rVV10 forces on displaced atoms in VASP, 11 runs (34 atoms): 1,090 to 1,641 s each on 32 vCPUs (AMD EPYC, Intel Xeon).", "r²SCAN+rVV10 forces on a crystal that slides across the grid in VASP, 4 runs (34 atoms): 468 to 2,377 s each on 16 vCPUs (AMD EPYC, Intel Xeon).", "r²SCAN+rVV10 relaxation under constant forces in VASP, 6 runs (34 atoms): 798 to 4,995 s each on 32 vCPUs (AMD EPYC, Intel Xeon).", "r²SCAN+rVV10 levels on a fine mesh in VASP (34 atoms): 441 s on 32 vCPUs (AMD EPYC).", "PBEsol relaxation under constant forces in VASP, 3 runs (34 atoms): 364 to 1,221 s each on 32 vCPUs (AMD EPYC, Intel Xeon).", "PBEsol levels on a fine mesh in VASP, 2 runs (34 atoms): 180 to 201 s each on 32 vCPUs (AMD EPYC, Intel Xeon).", "LDA relaxation in VASP (34 atoms): 405 s on 32 vCPUs (Intel Xeon).", "LDA forces on displaced atoms in VASP, 5 runs (34 atoms): 409 to 1,188 s each on 32 vCPUs (AMD EPYC, Intel Xeon).", "LDA permittivity and Born charges by perturbation theory in VASP (34 atoms): 2,539 s on 32 vCPUs (AMD EPYC).", "LDA relaxation under constant forces in VASP, 4 runs (34 atoms): 341 to 1,304 s each on 32 vCPUs (AMD EPYC, Intel Xeon).", "LDA levels on a fine mesh in VASP (34 atoms): 347 s on 32 vCPUs (Intel Xeon).", "HSE06 single point in VASP (34 atoms): 1,170 s on 32 vCPUs (Intel Xeon).", "dielectric-dependent hybrid single point in VASP (34 atoms): 1,099 s on 32 vCPUs (AMD EPYC)."]}